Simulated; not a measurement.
{"formula": "Na6FeCl8", "space_group": "Fm-3m", "property": "relaxed structure and formation energy", "method": {"name": "r²SCAN+U (U = 2.5 eV on Fe)", "program": "dft", "known_error": "On oxides and halides with a U in our tests, it missed measured formation enthalpies by 0.03 eV per atom and volumes by 1% on average. Its competing phases and elements may have used any of our builds. Put on one zero, their energies agreed within 0.13 meV per atom in nine of ten, but about one magnetic run in fifty ended in another state."}, "notes": ["A learned potential took the relaxation's first steps, and DFT finished it. No distortion of lower symmetry was looked for, except any that an order of spins or orbitals brings, so the crystal may be unstable against one.", "The hull is built from a list of measured and predicted phases of these elements, in the same method. Most of those were relaxed by a learned potential and then loosely by DFT, which in a few left the potential's cell as it was.", "The energies of the metals with a U, and of O₂, F₂ and Cl₂, each have a shift that is fitted to measured formation enthalpies.", "A label such as Cl1 counts that element's sites, in the structure's order.", "The formation energy is relative to bcc Na, Fe's fitted energy and Cl₂'s fitted energy.", "Our list of phases has no other structure of this formula, so none was compared.", "Its gap is called direct or indirect in the zone of the magnetic cell, which is twice as large as the crystal's primitive cell and folds its bands.", "In our tests on five chlorides and bromides, the gap in r²SCAN with a U was up to 1.5 eV too narrow.", "r²SCAN+U can choose the wrong magnetic order, or give one to a crystal that really has none."], "caution": "Some of these results are doubtful; see the notes after them.", "structure": {"cell": {"a": 11.142}, "sites": [["Na", "24d", 0, 0.25, 0.25], ["Fe", "4a", 0, 0, 0], ["Cl", "8c", 0.25, 0.25, 0.25], ["Cl", "24e", 0.2266, 0, 0]], "relaxed_in": "r²SCAN+U (U = 2.5 eV on Fe)", "before_relaxation": {"source": "a calculated one from the Materials Project", "space_group": "Fm-3m", "cell": {"a": 11.1}, "sites": [["Na", "24d", 0, 0.25, 0.25], ["Fe", "4a", 0, 0, 0], ["Cl", "8c", 0.25, 0.25, 0.25], ["Cl", "24e", 0.2254, 0, 0]]}}, "values": {"formation_energy_eV_per_atom": -1.914, "energy_above_hull_meV_per_atom": 0, "band_gap_eV": 3.3, "gap_is_direct": true, "least_direct_gap_eV": 3.3, "density_g_per_cm3": 2.29, "volume_Å3_per_atom": 23.06, "magnetic_order": "antiferromagnetic", "kind_of_order_is_decided_in_this_method": false, "net_moment_μB_per_formula_unit": 0.0, "dimensions_of_bonding": 3, "is_polar": false, "nearest_neighbours_Å": {"Fe–Cl": 2.53, "Na–Cl": 2.79}, "neighbours": {"Na": "6 Cl (2 at 2.79 and 4 at 2.80 Å) [NaCl₆ octahedron, angles 79 to 101°]", "Fe": "6 Cl at 2.53 Å [FeCl₆ octahedron]", "Cl1": "6 Na at 2.79 Å", "Cl2": "1 Fe at 2.53 Å and 4 Na at 2.80 Å"}, "shortest_distances_of_other_pairs_Å": {"Na–Na": 3.94, "Na–Fe": 3.94}, "lowest_mixture_of_other_formulas": [{"formula": "NaCl", "space_group": "Fm-3m", "share_of_atoms": 0.711, "formation_energy_eV_per_atom": -2.086, "structure_is_from": "the Materials Project"}, {"formula": "Na2Fe3Cl8", "space_group": "R-3m", "share_of_atoms": 0.289, "formation_energy_eV_per_atom": -1.48, "structure_is_by_analogy": true}], "energy_above_that_mixture_meV_per_atom": -3}, "notes_on_the_results": {"notes": ["Through its 6 Cl, Na shares edges with 8 Na and 2 Fe, and corners with 6 Na (Na–Cl–Na 169 to 180°). Through its 6 Cl, Fe shares edges with 12 Na.", "The magnetic order is undecided, since the lowest states are too close to rank with confidence. The spins lie 7.9 Å or more apart and hardly couple, so they would be paramagnetic at all but the lowest temperatures.", "The gap depends on the order: in r²SCAN+U and on the same k-points, another state, with a net moment of 4.0 μB per formula unit, has a gap that is 0.07 eV narrower.", "Occupations of the d shells' natural orbitals, out of 1 for each spin, with U = 2.5 eV on Fe: Fe, majority 1.00 × 5 and minority 0.99, 0.12, 0.10, 0.02 × 2.", "The electrons with a U may settle in several states, and this is the lowest that a search found in this cell. The orbitals with a U have less symmetry than the starting structure, and the atoms were free to follow."]}, "run_times": {"relaxation_and_ground_state": ["r²SCAN+U single point, 2 runs (15 atoms, 3×3×3 k-mesh, spin-polarised): 17 to 18 s each on 4 vCPUs (Intel Xeon).", "r²SCAN+U search for the lowest filling of the orbitals, 3 runs (spin-polarised, light settings): from 23 s (30 atoms, 4 k-points) to 64 s (15 atoms, 2×2×2 k-mesh) on 4 vCPUs, summing to 2.1 min.", "r²SCAN+U single point, 12 runs: from 9 s (15 atoms, 3×3×3 k-mesh, light settings) to 28 s (30 atoms, 16 k-points, spin-polarised, light settings) on 4 vCPUs (Intel Xeon), summing to 3.2 min.", "r²SCAN+U single point, 2 runs (30 atoms, 16 k-points, spin-polarised, light settings): 8 to 13 s each on 16 vCPUs (Intel Xeon).", "r²SCAN+U relaxation (15 atoms, 3×3×3 k-mesh, spin-polarised, 5 steps): 23 s on 4 vCPUs (Intel Xeon).", "r²SCAN+U relaxation, 5 runs (spin-polarised): from 8 s (15 atoms, 3×3×3 k-mesh, 5 steps) to 28 s (30 atoms, 64 k-points, 2 steps) on 16 vCPUs (Intel Xeon), summing to 77 s.", "r²SCAN+U single point with band energies, 2 runs (30 atoms, 64 k-points, spin-polarised): 85 s (bands at 53 k-points) and 94 s (bands at 21 k-points) on 16 vCPUs (Intel Xeon).", "Together these used 99 vCPU-minutes."]}}